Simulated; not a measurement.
{"formula": "AgCoO2", "space_group": "P6_3/mmc", "property": "point defect", "of": {"defect": "S on O's site", "site": ["O", "4f", "1/3", "2/3", 0.1639]}, "method": {"name": "r²SCAN supercell at one k-point, searched from several starting structures in PBEsol, corrected for its size, and set against HSE06's band edges", "program": "VASP 6.6.1, with our DFT code for the band edges and the permittivity, and pydefect 0.10.1 for the correction"}, "notes": ["O₂ is taken as no richer than at 1000 K and 1 bar, and all else is at 0 K.", "The remaining notes are on the crystal's structure and ground state.", "r²SCAN puts Cu's and Ag's filled d levels too high, so such a compound's gap is typically 0.8 to 1.5 eV too narrow, and can close."], "structure": {"cell": {"a": 2.859, "c": 24.565}, "sites": [["Ag", "2a", 0, 0, 0], ["Ag", "2c", "1/3", "2/3", 0.25], ["Co", "4f", "1/3", "2/3", 0.625], ["O", "4e", 0, 0, 0.0861], ["O", "4f", "1/3", "2/3", 0.1639]], "relaxed_in": "r²SCAN", "starting_structure": "a calculated one from the Materials Project"}, "values": {"host_band_gap_eV": 2.76, "stable_charges": [0], "transition_levels": [], "formation_energy_with_fermi_level_at_valence_band_top_eV": {"0": 3.55}, "formation_energy_with_fermi_level_in_mid_gap_eV": 3.55, "growth_for_these_energies": {"favours_the_defect": "most", "chemical_potentials_from_elements_at_0_K_eV": {"S": -2.37, "O": -1.21}, "in_equilibrium_with": ["elemental Ag", "solid Co₃O₄ from the Materials Project", "solid Ag₃SO₄ from our own calculations"]}}, "ground_state": {"method": "r²SCAN", "program": "our DFT code", "energy_above_hull_meV_per_atom": 0, "magnetic_order": "none"}, "notes_on_the_results": {"notes": ["Charges from +2 to −2 were calculated, in a supercell of 144 atoms whose images lie 8.6 Å apart. There, at one mean-value k-point, away from Γ, VASP relaxed 16 defect structures with PBEsol, and then, with r²SCAN, the best at each charge that the defect held. A relaxation stops, often at its first step in the second functional, once it is predicted to gain under 4 meV more in the first or 8 meV in the second, and that gain is counted. One that runs out of steps may have up to 50 meV left. The size correction (after Kumagai and Oba) uses a static permittivity of 11.2 to 13.1 by axis. Of two sites it is on the one that is lowest at a charge of 0, by 0.00 eV in PBEsol. Its other charges were started only there, and on another site its levels may differ.", "Aligned by the mean electrostatic potential, HSE06's valence-band top lies 1.18 eV below r²SCAN's, and its conduction-band bottom 0.53 eV above r²SCAN's, whose gap is 1.04 eV with the supercell's settings. Unless it is said below, a deep level stays put while those edges move, so its depth changes by that edge's shift.", "The defect is neutral at every Fermi level, with no level in the gap.", "At a charge of 0, it has 3 Co at 2.10 Å and 1 Ag at 2.21 Å, where O had 3 Co at 1.91 Å and 1 Ag at 2.12 Å.", "An electron that might trap itself beside it wasn't sought. Only the nearest neighbours are listed, so longer bonds may be left out. The host's Co may turn high-spin beside a defect, which wasn't sought, so lower states may have been missed. HSE06 may make the gap of a non-magnetic compound of Co far too wide, as it does pyrite's by over 1 eV, so levels may lie nearer one edge or both than is given. The edges' error also passes into the formation energies of charged states, and of those with a shallow or localised carrier."], "on_the_method": {"known_error": "This sort of defect wasn't checked systematically, but donors' levels deeper than 0.1 eV were 0.4 eV from measured ones on average, and anion vacancies' 0.6 eV; formation energies were 0.5 eV off for Schottky and Frenkel pairs, nearly all in halides, and a like calculation of neutral oxygen vacancies was 0.8 eV off."}}, "run_times": {"this_property": ["Our DFT code, r²SCAN single point (16 atoms, 64 k-points): 5 s on 4 vCPUs (AMD EPYC).", "Our DFT code, HSE06 single point with band energies (16 atoms, 200 k-points, bands at 4 k-points): 2.2 min on 16 vCPUs (Intel Xeon).", "Our DFT code, r²SCAN single point with band energies (16 atoms, 200 k-points, bands at 4 k-points): 9 s on 4 vCPUs (AMD EPYC).", "Our DFT code, r²SCAN DFPT Γ-point phonons, permittivity and Born charges with their ground state (16 atoms, 242 k-points, further k-points of its own for the field's response): 3.3 min on 16 vCPUs (Intel Xeon).", "pydefect, finite-size charge corrections, 12 runs: 2 to 3 s each on 4 vCPUs, summing to 25 s.", "Its runs, timed or not, include those on the perfect crystal, and any on an element, but not those behind its hull of competing phases."]}}